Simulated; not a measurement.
{"material": "amorphous Ge₄₅Si₁₈Se₃₇", "family": "selector and phase-change alloys", "design": {"base": "Ge", "second": "Se", "second_percent": 37, "third": "Si", "third_percent": 18, "fourth": null, "fourth_percent": 0}, "nominal_atomic_percent": {"Ge": 45.0, "Se": 37.0, "Si": 18.0}, "method": "One cell of this glass, which learned potentials quenched from the melt and DFT then relaxed. One cell's values scatter about the glass's. The melts were cooled under a load, which was chosen to bring six trial glasses near their measured densities. So fast a quench leaves more disorder than a real glass has, and the composition may really crystallise or unmix. VASP then calculated the cells in r²SCAN+rVV10 at one k-point, without spin. A cell counts as relaxed if no force is over 0.15 eV/Å. A learned potential proposes how the ions follow a strain or a field, and directions in which it slides are pinned. That can leave one cell's modulus a fifth too high. The moduli are Voigt's averages, an upper bound. Neighbours are counted within 0.4 Å of the sum of their covalent radii but not across four-membered rings, and their means are over the atoms. The mean bond length averages each kind of bond's median. The formation energy is from the elements' crystals and molecules, whose runs had their own cutoff and k-meshes, with no correction. The electrons' responses are plain r²SCAN's. The spectrum is of independent electrons on a finer mesh, with the empty bands raised by HSE06's shift. Tauc's line is fitted where α is 100,000 to 400,000 per cm. The index is at 1550 nm, from that spectrum alone. The index leaves out the defects' absorption, below the Tauc gap or under 0.25 eV in r²SCAN. A nearly gapless cell's index can be a fifth from the others'.", "check_against_measurements": {"summary": "Against measurements on chalcogenide films and glasses, this method's mean error, and its root-mean-square error in a change, were: density 3% low and 4% (32 cases, and 1 with no value); Young's modulus 14% low and 20% (32 cases); index 7% high and 11% (18 cases); dielectric constant κ 4% high and 24% (8 cases, and 2 with no value); Tauc gap 22% low and 29% (27 cases). Over amorphous materials of all sorts, they were 1% high and 2% for 50 bond lengths, and 1% high and 13% for 53 coordination numbers. Between like materials the Tauc gap did no better than predicting no change. There were too few cases to judge dielectric constant κ. No formation energy or thermal conductivity was compared.", "properties": {"density": {"bar": "met", "least_change_taken_as_resolved": "10%"}, "Young's modulus": {"bar": "missed, with an error in a change of 20%, against a bar of 13% and 44% for predicting no change", "least_change_taken_as_resolved": "22%"}, "refractive index": {"bar": "missed, with an error in a change of 11%, against a bar of 3.5% and 22% for predicting no change", "least_change_taken_as_resolved": "13%"}, "mean bond length": {"bar": "missed, with an error in a change of 2.7% among films, against a bar of 2% and 22% for predicting no change", "least_change_taken_as_resolved": "4%"}, "mean coordination number": {"bar": "missed, with an error in a change of 13% (15% among films), against a bar of 10% and 69% for predicting no change", "least_change_taken_as_resolved": "17%"}}, "failed": {"Tauc gap, between like materials": "an error in a change of 29%, against a bar of 9% and 24% for predicting no change"}}, "atoms_in_the_cell": {"Ge": 45, "Se": 37, "Si": 18}, "density_g_per_cm3": 4.366, "youngs_modulus_gpa": 44.796, "mean_coordination": 3.26, "mean_bond_length_angstrom": 2.419, "formation_energy_ev_per_atom": -0.072, "static_dielectric_constant": 13.771, "refractive_index": 3.504, "tauc_gap_ev": 0.953, "bulk_modulus_gpa": 30.874, "shear_modulus_gpa": 17.802, "electronic_dielectric_constant": 10.614, "hse06_gap_between_levels_at_gamma_ev": 0.866, "failures": [], "structure_from_the_learned_potential": {"cubic_cell_side_angstrom": 13.666, "positions_angstrom": {"Ge": [[12.171, 13.499, 13.594], [1.243, 13.479, 2.649], [7.188, 6.723, 0.466], [4.48, 0.485, 8.106], [12.865, 7.798, 4.245], [3.952, 0.667, 10.551], [1.311, 2.609, 13.052], [11.588, 2.968, 10.842], [12.574, 2.157, 12.984], [0.258, 0.063, 10.267], [12.557, 6.415, 8.355], [12.809, 5.857, 5.962], [6.606, 7.403, 8.465], [12.028, 1.25, 9.187], [3.574, 5.494, 10.569], [3.903, 12.263, 11.921], [11.946, 3.485, 5.391], [2.373, 1.087, 0.871], [2.883, 0.185, 4.487], [1.503, 5.376, 6.188], [10.364, 7.293, 8.951], [9.651, 4.301, 11.56], [7.959, 6.888, 11.807], [2.371, 9.276, 12.647], [4.337, 6.465, 8.391], [3.328, 1.776, 6.3], [11.124, 1.874, 3.264], [1.849, 3.924, 9.514], [8.458, 0.384, 9.972], [0.71, 8.093, 8.658], [2.238, 5.54, 3.911], [12.403, 13.503, 2.412], [10.163, 9.738, 8.347], [13.194, 2.118, 7.139], [1.489, 4.843, 0.218], [0.066, 5.992, 12.06], [1.855, 1.862, 10.786], [8.493, 1.013, 0.129], [0.814, 12.401, 8.281], [8.658, 6.067, 7.651], [6.985, 0.527, 7.963], [9.08, 3.425, 0.177], [13.197, 4.671, 10.027], [4.976, 3.801, 1.8], [7.341, 4.546, 1.671]], "Se": [[5.037, 0.168, 3.355], [5.834, 6.703, 4.328], [0.033, 13.542, 6.31], [1.086, 10.545, 5.408], [11.302, 3.32, 1.147], [11.849, 9.917, 6.652], [10.033, 13.385, 12.488], [1.784, 7.393, 10.882], [11.446, 11.484, 3.294], [0.083, 2.807, 3.617], [5.932, 12.106, 13.157], [5.643, 1.984, 11.586], [10.262, 0.046, 8.256], [1.837, 7.834, 3.36], [7.405, 4.771, 10.828], [12.434, 6.2, 2.422], [7.158, 2.889, 4.804], [8.766, 0.323, 2.435], [6.671, 9.314, 7.076], [7.655, 11.663, 10.096], [3.867, 5.389, 0.345], [9.075, 10.657, 0.377], [3.338, 11.928, 7.843], [2.053, 11.356, 1.726], [11.858, 7.354, 12.747], [4.448, 10.123, 4.686], [7.686, 12.5, 6.382], [3.584, 10.281, 10.74], [0.066, 10.134, 12.234], [9.368, 6.552, 5.324], [5.477, 4.05, 7.718], [11.593, 10.583, 10.066], [7.839, 10.629, 3.661], [5.812, 8.636, 1.002], [9.318, 3.721, 7.815], [6.695, 8.451, 10.629], [9.035, 7.436, 2.029]], "Si": [[9.391, 11.747, 2.377], [8.037, 10.904, 8.01], [7.413, 2.739, 7.062], [6.108, 0.677, 13.415], [10.264, 6.623, 11.281], [7.903, 5.952, 3.658], [2.175, 12.652, 13.51], [13.213, 10.276, 8.464], [4.987, 3.315, 5.558], [3.056, 11.711, 5.523], [4.501, 4.861, 3.885], [4.65, 1.419, 1.485], [0.201, 12.385, 12.299], [2.629, 8.842, 5.257], [2.496, 7.365, 7.121], [1.682, 3.247, 7.248], [0.528, 4.782, 2.467], [7.797, 9.405, 1.774]]}}, "structure_relaxed_by_dft": {"cubic_cell_side_angstrom": 13.656, "positions_angstrom": {"Ge": [[12.16, 13.428, 13.496], [1.205, 13.503, 2.606], [7.33, 6.503, 0.667], [4.413, 0.506, 8.1], [12.826, 7.77, 4.307], [3.909, 0.638, 10.553], [1.224, 2.578, 13.027], [11.609, 2.96, 10.746], [12.496, 2.116, 12.918], [0.253, 0.069, 10.175], [12.604, 6.493, 8.376], [12.845, 5.853, 6.008], [6.674, 7.441, 8.548], [12.028, 1.252, 9.09], [3.629, 5.429, 10.591], [3.896, 12.197, 11.875], [11.817, 3.596, 5.307], [2.372, 1.041, 0.802], [2.833, 0.191, 4.446], [1.588, 5.399, 6.16], [10.426, 7.384, 9.079], [9.674, 4.255, 11.473], [7.916, 6.796, 11.933], [2.459, 9.198, 12.636], [4.413, 6.461, 8.405], [3.275, 1.775, 6.271], [10.95, 1.812, 3.188], [1.861, 3.917, 9.5], [8.486, 0.427, 9.959], [0.793, 8.135, 8.703], [2.321, 5.54, 3.85], [12.343, 13.502, 2.351], [10.133, 9.783, 8.333], [13.128, 2.193, 7.052], [1.379, 4.816, 0.224], [0.034, 5.957, 12.058], [1.824, 1.863, 10.783], [8.512, 0.96, 0.027], [0.836, 12.417, 8.189], [8.775, 6.301, 7.667], [6.92, 0.623, 8.034], [9.025, 3.381, 0.05], [13.213, 4.697, 9.998], [5.028, 3.867, 1.574], [7.451, 4.297, 1.819]], "Se": [[4.996, 0.211, 3.301], [5.985, 6.567, 4.416], [13.605, 13.558, 6.247], [1.052, 10.561, 5.357], [11.259, 3.28, 1.096], [11.882, 9.913, 6.678], [10.003, 13.162, 12.45], [1.836, 7.344, 10.931], [11.452, 11.436, 3.247], [0.117, 2.814, 3.645], [5.919, 12.063, 13.136], [5.662, 1.939, 11.529], [10.21, 0.127, 8.129], [1.761, 7.847, 3.386], [7.414, 4.738, 10.76], [12.434, 6.197, 2.447], [7.105, 2.715, 4.847], [8.781, 0.277, 2.371], [6.456, 9.423, 7.257], [7.639, 11.703, 10.139], [3.678, 5.517, 0.306], [8.996, 10.556, 0.392], [3.321, 11.907, 7.803], [1.978, 11.349, 1.688], [11.857, 7.312, 12.809], [4.432, 10.118, 4.641], [7.549, 12.569, 6.422], [3.617, 10.206, 10.686], [0.132, 10.073, 12.171], [9.314, 7.35, 5.591], [5.346, 4.015, 7.699], [11.59, 10.674, 10.053], [7.898, 10.56, 3.729], [5.889, 8.414, 1.119], [9.298, 3.906, 7.689], [6.663, 8.41, 10.764], [9.164, 7.392, 2.149]], "Si": [[9.386, 11.659, 2.367], [7.958, 10.96, 8.036], [7.369, 2.842, 7.095], [6.112, 0.65, 13.389], [10.239, 6.602, 11.354], [8.268, 5.843, 4.007], [2.15, 12.587, 13.428], [13.239, 10.308, 8.489], [4.943, 3.281, 5.469], [3.028, 11.706, 5.469], [4.605, 4.854, 3.749], [4.631, 1.476, 1.428], [0.204, 12.333, 12.186], [2.608, 8.859, 5.252], [2.576, 7.396, 7.141], [1.654, 3.261, 7.223], [0.521, 4.763, 2.5], [7.846, 9.258, 1.876]]}}, "run_times": ["melt and quench on a learned NEP in LAMMPS, and an anneal on PET-MAD-S 1.6, 6 runs (100 atoms): 1,246 to 1,340 s each on 4 vCPUs (AMD EPYC).", "r²SCAN+rVV10 relaxation in VASP, 6 runs (100 atoms): 429 to 1,111 s each on 16 vCPUs (AMD EPYC, Intel Xeon).", "r²SCAN response to a field in VASP, 3 runs (100 atoms): 1,269 to 6,299 s each on 16 vCPUs (AMD EPYC, Intel Xeon).", "r²SCAN+rVV10 force constants in VASP, 3 runs (100 atoms): 396 to 1,523 s each on 16 vCPUs (AMD EPYC).", "r²SCAN+rVV10 elastic constants in VASP, 6 runs (100 atoms): 600 to 1,038 s each on 16 vCPUs (AMD EPYC, Intel Xeon).", "HSE06 levels in VASP, 4 runs (100 atoms): 133 to 165 s each on 16 vCPUs (AMD EPYC).", "r²SCAN optical spectrum in VASP, 4 runs (100 atoms): 392 to 653 s each on 16 vCPUs (AMD EPYC, Intel Xeon).", "r²SCAN response to a field in VASP, with no result: 124 s on 16 vCPUs (AMD EPYC)."]}